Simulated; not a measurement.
{"formula": "Ni", "space_group": "Fm-3m", "property": "the elastic constants, and the bulk, shear and Young's moduli, in a hybrid", "method": {"name": "small strains in a hybrid, starting from the crystal as relaxed in HSEsol", "program": "dft", "run_in": "HSEsol", "in_general": "The crystal is strained slightly along each independent direction, in the hybrid that relaxed it and its own magnetic order. Each cell's atoms are relaxed on a coarse k-mesh, and r²SCAN's change of stress on a fine one corrects for that, except in a magnetic or correlated insulator, or where a strain nearly closes r²SCAN's gap. The moduli are Hill's means at 0 K. The DFT code relaxes the crystal and each strained cell's atoms, and gives the stresses. Our own scripts combine them and fit the constants."}, "caution": "Some of these results are doubtful; see the notes after them.", "values": {"bulk_modulus_in_GPa": null, "shear_modulus_in_GPa": null, "Young's_modulus_in_GPa": null}, "structure": {"cell": {"a": 3.461}, "sites": [["Ni", "4a", 0, 0, 0]], "relaxed_in": "HSEsol", "starting_structure": "a measured one from the Crystallography Open Database"}, "notes_on_the_results": {"notes": ["There are no reliable elastic constants in HSEsol. A strained cell lies 7.6 meV per atom lower than it would if its stress were linear in the strain, so the stresses give no reliable elastic constants. That can happen where a strain lets an open shell's orbitals or spins settle into another state, or where the crystal is near an instability.", "A linear fit to the stresses all the same gives, in GPa, C₁₁ = 287, C₁₂ = 213, C₄₄ = 121 (atoms relaxed under strains of about 2%). Hill's mean of those gives a bulk modulus of 238 GPa and a shear modulus of 75.7 GPa. These numbers may be far off, and don't count as results."]}, "run_times": {"this_calculation": ["r²SCAN relaxation in a fixed cell for the elastic constants (1 atom, 33×33×33 k-mesh, spin-polarised, 1 step): 19 s on 4 vCPUs (Intel Xeon).", "r²SCAN relaxation in a fixed cell for the elastic constants, 2 runs (1 atom, 33×33×33 k-mesh, spin-polarised, 1 step): 43 to 50 s each on 16 vCPUs (AMD EPYC).", "HSEsol relaxation in a fixed cell for the elastic constants, 3 runs (1 atom, 16×16×16 k-mesh, spin-polarised, 1 step): 66 s to 7.4 min each on 16 vCPUs (AMD EPYC), summing to 13 min.", "r²SCAN single point for the elastic constants, 8 runs (1 atom, spin-polarised): from 3 s (16×16×16 k-mesh) to 63 s (33×33×33 k-mesh) on 4 vCPUs (AMD EPYC), summing to 2.9 min.", "HSEsol single point for the elastic constants, 2 runs (1 atom, 18×18×18 k-mesh, spin-polarised): 5.2 to 15 min each on 16 vCPUs.", "Together these used 9.3 vCPU-hours."]}}